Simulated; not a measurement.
{"formula": "ZrIn2Sb", "space_group": "P4mm", "property": "orbital make-up of the electronic states", "method": {"name": "r²SCAN, with Löwdin's projections of the states", "program": "our DFT code", "known_error": "In our tests on 61 crystals, our DFT code and VASP agreed within 0.05 eV on a centre and 1 point on a share nine times in ten, but another choice of orbitals often changes a share by 10 to 60% of itself, and typically moves a centre by 0.1 eV, or by 0.3 for an early metal's d and 0.7 for a metal's p."}, "notes": ["Our DFT code projects the states on free atoms' orbitals, made orthogonal by Löwdin's method, and our own script averages over energy, so counts and shares are approximate.", "A shell's centre is the mean energy of the middle 80% of its filled states, over all its element's atoms, and its marks are the means around their 10% and 90% points. Its count includes its share of the bonds, so a formally empty shell has one too.", "Energies are from the Fermi level, and states are counted down to −17 eV. A shell may have gaps between its marks, so its centre is a mean and needn't be a level. Weight in a distant band can pull a mark far out, and the centre too.", "Densities of states are of both spins, and are converged to about 5%, except beside narrow peaks and in dips. Those at the Fermi level are averaged over about 0.1 eV, so beside a steep edge they take in its tail.", "The rest of the states lies in shells that aren't named, such as most elements' outer s, or in no orbital, as between the atoms. Most metals' empty p shells aren't projected on, so their neighbours' counts and shares take in part of that weight.", "These states are calculated without spin–orbit coupling, which would split In 5p and Sb 5p."], "structure": {"cell": {"a": 3.897, "c": 6.259}, "sites": [["Zr", "1a", 0, 0, 0], ["In", "1a", 0, 0, 0.4965], ["In", "1b", 0.5, 0.5, 0.7291], ["Sb", "1b", 0.5, 0.5, 0.2079]], "relaxed_in": "r²SCAN", "starting_structure": "a calculated one from the Alexandria database"}, "values": {"filled_shells": {"Zr 4d": {"electrons_per_atom": 3.2, "centre_eV": -1.95, "lower_mark_eV": -5.8, "upper_mark_eV": -0.4}, "In 5s": {"electrons_per_atom": 1.2, "centre_eV": -5.24, "lower_mark_eV": -8.9, "upper_mark_eV": -1.4}, "In 5p": {"electrons_per_atom": 1.9, "centre_eV": -3.74, "lower_mark_eV": null, "upper_mark_eV": -0.7}, "Sb 5s": {"electrons_per_atom": 1.5, "centre_eV": -9.52, "lower_mark_eV": -11.1, "upper_mark_eV": -4.1}, "Sb 5p": {"electrons_per_atom": 3.4, "centre_eV": -3.29, "lower_mark_eV": -6.4, "upper_mark_eV": -1.3}}, "states_at_the_fermi_level_per_eV_per_atom": 0.41, "mean_states_per_eV_per_atom_in_ranges_from_the_fermi_level": {"−1.5 to 0 eV": 0.51, "−0.3 to 0 eV": 0.44, "0 to 0.3 eV": 0.44, "0 to 1.5 eV": 0.59}, "shares_at_the_fermi_level_percent": {"Zr 4d": 45, "In 5p": 33, "In 5s": 9, "Sb 5p": 6, "Sb 5s": 3, "the rest": 4}, "states_at_the_fermi_level_per_eV_per_atom_of_its_element": {"Zr 4d": 0.73, "In 5s": 0.077, "In 5p": 0.27, "Sb 5s": 0.049, "Sb 5p": 0.1}}, "ground_state": {"method": "r²SCAN", "program": "our DFT code", "energy_above_hull_meV_per_atom": 113, "magnetic_order": "none"}, "notes_on_the_results": {"notes": ["Part of In 5p lies far down, among the s bands, which pull its lower mark down to −9.1 eV, so that isn't given as a value.", "Within 1.5 eV of the Fermi level the density of states, per eV and atom and averaged over about 0.1 eV, is highest (0.83) at the upper end of that range. Within 1.5 eV of the Fermi level it is lowest (0.41) at the Fermi level."]}, "run_times": {"this_property": ["Our DFT code, r²SCAN single point with density of states (4 atoms, 486 k-points, 3,179-point k-mesh for the density of states): 67 s on 4 vCPUs (Intel Xeon)."]}}